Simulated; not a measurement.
{"formula": "Ag2GeS3", "space_group": "Cmc2_1", "property": "point defect", "of": {"defect": "Cl on S's site", "site": ["S", "8b", 0.1565, 0.1956, 0.3889]}, "method": {"name": "r²SCAN supercell at one k-point, searched from several starting structures in PBEsol, corrected for its size, and set against HSE06's band edges", "program": "VASP 6.6.1, with our DFT code for the band edges and the permittivity, and pydefect 0.10.1 for the correction", "known_error": "Twenty donors' levels were 0.15 eV from measured ones on average, but the seven deeper than 0.1 eV were 0.4 off and the worst 1.4; formation energies were 0.5 eV off for Schottky and Frenkel pairs, nearly all in halides, and a like calculation of neutral oxygen vacancies was 0.8 eV off."}, "notes": ["Only the nearest neighbours are listed, so longer bonds may be left out.", "The remaining notes are on the crystal's structure and ground state.", "r²SCAN puts Cu's and Ag's filled d levels too high, so such a compound's gap is typically 0.6 to 1.1 eV too narrow, and can close."], "caution": "Some of these results are doubtful; see the notes after them.", "structure": {"cell": {"a": 11.814, "b": 7.04, "c": 6.451}, "sites": [["Ag", "8b", 0.1549, 0.1475, 0], ["Ge", "4a", 0, 0.3407, 0.4713], ["S", "4a", 0, 0.3592, 0.8348], ["S", "8b", 0.1565, 0.1956, 0.3889]], "relaxed_in": "r²SCAN", "starting_structure": "a calculated one from the Materials Project"}, "values": {"host_band_gap_eV": 1.64, "stable_charges": [1, -1], "further_charges_may_be_stable": true, "transition_levels": [{"charges": "+1/-1", "above_valence_band_eV": 1.26, "below_conduction_band_eV": 0.37}], "formation_energy_with_fermi_level_at_valence_band_top_eV": {"+1": -0.36, "0": 0.98, "-1": 2.16}, "formation_energy_with_fermi_level_in_mid_gap_eV": 0.46, "growth_for_these_energies": {"favours_the_defect": "most", "chemical_potentials_from_elements_at_0_K_eV": {"Cl": -1.35, "S": -0.56}, "in_equilibrium_with": ["elemental Ag", "solid Ag₁₀Ge₃S₁₁ (structure by analogy)", "solid Ge₂S₃Cl₂ (structure by analogy)"]}, "capture_of_a_carrier": {"charge_before": -1, "captures": "hole", "zero_phonon_line_eV": 1.18, "relaxation_energy_eV": 0.51, "mean_phonon_energy_meV": 19, "huang_rhys_factor": 26.7, "classical_barrier_to_nonradiative_capture_eV": 0.22, "emission_peak_if_radiative_eV": 0.67, "emission_width_at_300_K_eV": 0.39}}, "ground_state": {"method": "r²SCAN", "program": "our DFT code", "energy_above_hull_meV_per_atom": 5, "magnetic_order": "none"}, "notes_on_the_results": {"notes": ["Charges from +1 to −1 were calculated, in a supercell of 48 atoms whose images lie 9.5 Å apart. There, at one mean-value k-point, away from Γ, VASP relaxed ten defect structures with PBEsol, and then, with r²SCAN, the best at each charge that the defect held. A relaxation stops, often at its first step in the second functional, once it is predicted to gain under 4 meV more in the first or 8 meV in the second, and that gain is counted. One that runs out of steps may have up to 50 meV left. The size correction (after Kumagai and Oba) uses a static permittivity of 9.7 to 11.6 by axis. Of two sites it is on the one that is lowest at a charge of +1, by 0.55 eV in PBEsol. Its other charges were started only there, and on another site its levels may differ.", "Aligned by the mean electrostatic potential, HSE06's valence-band top lies 0.50 eV below r²SCAN's, and its conduction-band bottom 0.21 eV above r²SCAN's, whose gap is 0.93 eV with the supercell's settings. Unless it is said below, a deep level stays put while those edges move, so its depth changes by that edge's shift.", "The level (+1/−1) takes more than one electron at once, but there the charge 0 lies 0.08 eV higher, so near that a negative U isn't shown.", "At a charge of +1, it has 1 Ge at 2.21 Å, where S had 1 Ge at 2.18 Å and 3 Ag at 2.52 to 2.59 Å. At a charge of −1, it has 3 Ag at 2.59 to 2.70 Å and 1 Ge at 2.88 Å, where S had 1 Ge at 2.18 Å and 3 Ag at 2.52 to 2.59 Å, and lies 0.9 Å off the site.", "At a charge of −1 the defect can capture a hole from the valence-band top, which frees 1.18 eV. The atoms then move, by 8.7 amu^½ Å in mass-weighted distance, and give 0.51 eV to phonons, so the emission peaks at 0.67 eV. Of that relaxation, 0.06 eV is the correction for the cell's size, mostly for the ions' polarisation beyond it. The motion and its forces are only those within the cell. By the forces that set off that motion, the phonons' mean energy is 19 meV, and so the Huang–Rhys factor is 27. That makes the band 0.23 eV wide at half its height in the cold, and 0.39 eV at 300 K. The two states' parabolas cross 0.22 eV up, which is the classical barrier to capture without light. Any error in HSE06's gap passes into these energies. This capture is at the level (0/−1), 1.18 eV above the valence-band top and 0.45 eV below the conduction-band bottom. That isn't among the levels above, since the state at a charge of 0 misses being stable by 0.08 eV where it comes nearest. In that state, with one unpaired electron and 61% of the atoms' spin on one Ge and two S, it has 1 Ge at 2.39 Å and 3 Ag at 2.76 to 3.14 Å, where S had 1 Ge at 2.18 Å and 3 Ag at 2.52 to 2.59 Å. Stiff modes rule the phonons' mean energy, so the Huang–Rhys factor is a lower bound. In our tests in GaN, this method's emission peaks were 0.15 to 0.9 eV too low.", "These further numbers aren't settled. At a charge of 0 the search for a trapped electron found one that is bound by 0.36 eV, but only 24% of it lies on its leading atom. The distortion that traps the electron costs 0.63 eV, so that its light would peak at 0.64 eV.", "Cl₂ is taken as no richer than at 1000 K and 1 bar, and all else is at 0 K. With the Fermi level less than 0.36 eV above the valence-band top its energy is below zero, so it would form until it had pushed the Fermi level back.", "The remaining notes are on the crystal's structure and ground state.", "The crystal lies 5 meV per atom above another structure of this formula, one from our own calculations in space group Cc."]}, "run_times": {"this_property": ["Our DFT code, r²SCAN single point (12 atoms, 36 k-points): 9 s on 4 vCPUs (AMD EPYC).", "Our DFT code, HSE06 single point with band energies (12 atoms, 64 k-points, bands at 1 k-point): 72 s on 16 vCPUs (AMD EPYC).", "Our DFT code, r²SCAN single point with band energies (12 atoms, 105 k-points, bands at 4 k-points): 18 s on 4 vCPUs (AMD EPYC).", "Our DFT code, r²SCAN DFPT Γ-point phonons, permittivity and Born charges with their ground state (12 atoms, 96 k-points, further k-points of its own for the field's response): 1.7 min on 16 vCPUs (AMD EPYC).", "pydefect, finite-size charge corrections, 13 runs: 2 s each on 4 vCPUs (Intel Xeon), summing to 26 s.", "Its runs, timed or not, include those on the perfect crystal, and any on an element, but not those behind its hull of competing phases."]}}